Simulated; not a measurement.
{"material": "amorphous Hf₅₈Al₂₁Sc₁₃Ta₈ oxide", "family": "amorphous high-κ oxides", "design": {"base": "Hf", "second": "Sc", "second_percent": 13, "third": "Ta", "third_percent": 8, "fourth": "Al", "fourth_percent": 21, "nitrogen": 0}, "nominal_atomic_percent": {"Al": 7.32, "Hf": 20.21, "O": 65.16, "Sc": 4.53, "Ta": 2.79}, "method": "One cell of this glass, which learned potentials quenched from the melt and DFT then relaxed. One cell's values scatter about the glass's. Springs kept the hot anions from pairing. So fast a quench leaves more disorder than a real glass has, and the composition may really crystallise or unmix. VASP then calculated the cells in r²SCAN+rVV10 at one k-point, without spin. A cell counts as relaxed if no force is over 0.15 eV/Å. A learned potential proposes how the ions follow a strain or a field, and directions in which it slides are pinned. That can leave one cell's modulus a fifth too high. The moduli are Voigt's averages, an upper bound. Neighbours are counted within 1.32 times the cation's usual distance to its three nearest anions, and their means are over the cations. The mean bond length averages each kind of bond's median. The formation energy is from the elements' crystals and molecules, whose runs had their own cutoff and k-meshes, with no correction. The electrons' responses are plain r²SCAN's. The spectrum is of independent electrons on a finer mesh, with the empty bands raised by HSE06's shift. Tauc's line is fitted where α is 30,000 to 200,000 per cm, and no gap is given where it ends well below the cells' lowest transitions. The index is at 633 nm, from ε∞ in a finite field, with that spectrum's dispersion.", "check_against_measurements": {"summary": "Against measurements on dense films and bulk glasses of oxides and oxynitrides, this method's mean error, and its root-mean-square error in a change, were: density 1% low and 5% (45 cases); Young's modulus 18% low and 21% (29 cases); index 1% high and 3% (34 cases); dielectric constant κ 3% low and 37% (76 cases); Tauc gap 13% low and 23% (31 cases, and 1 with no value). Over amorphous materials of all sorts, they were 1% high and 2% for 50 bond lengths, and 1% high and 13% for 53 coordination numbers. No formation energy or thermal conductivity was compared.", "properties": {"density": {"bar": "met", "least_change_taken_as_resolved": "12%"}, "Young's modulus": {"bar": "missed, with an error in a change of 21% (23% among films), against a bar of 11% and 64% for predicting no change", "least_change_taken_as_resolved": "26%"}, "refractive index": {"bar": "missed, with an error in a change of 4.1% among films, against a bar of 3.5% and 19% for predicting no change", "least_change_taken_as_resolved": "7%"}, "dielectric constant κ": {"bar": "missed, with an error in a change of 37% (45% among films), against a bar of 15% and 90% for predicting no change", "least_change_taken_as_resolved": "57%"}, "Tauc gap": {"bar": "missed, with an error in a change of 23%, against a bar of 9% and 39% for predicting no change", "least_change_taken_as_resolved": "26%"}, "mean bond length": {"bar": "missed, with an error in a change of 2.7% among films, against a bar of 2% and 22% for predicting no change", "least_change_taken_as_resolved": "4%"}, "mean coordination number": {"bar": "missed, with an error in a change of 13% (15% among films), against a bar of 10% and 69% for predicting no change", "least_change_taken_as_resolved": "17%"}}}, "atoms_in_the_cell": {"Al": 7, "Hf": 20, "O": 64, "Sc": 4, "Ta": 3}, "density_g_per_cm3": 8.105, "youngs_modulus_gpa": 166.748, "mean_coordination": 6.176, "mean_bond_length_angstrom": 2.049, "formation_energy_ev_per_atom": -3.595, "static_dielectric_constant": 19.218, "refractive_index": 2.076, "tauc_gap_ev": 5.09, "bulk_modulus_gpa": 163.275, "shear_modulus_gpa": 62.697, "electronic_dielectric_constant": 4.184, "hse06_gap_between_levels_at_gamma_ev": 5.253, "failures": [], "structure_from_the_learned_potential": {"cubic_cell_side_angstrom": 10.495, "positions_angstrom": {"Al": [[7.945, 5.796, 9.148], [3.095, 8.286, 4.656], [10.002, 1.296, 5.844], [10.051, 4.888, 10.414], [9.745, 3.814, 4.181], [3.699, 9.564, 0.198], [1.162, 10.233, 0.305]], "Hf": [[6.962, 9.986, 6.44], [2.258, 3.38, 4.539], [7.906, 2.576, 7.417], [9.511, 1.743, 1.303], [7.02, 1.715, 3.937], [4.534, 2.119, 7.405], [1.308, 0.083, 3.769], [5.272, 4.345, 5.144], [4.429, 6.618, 2.082], [5.934, 8.326, 9.625], [0.688, 6.883, 3.292], [7.566, 4.409, 2.038], [1.063, 7.405, 9.463], [7.798, 7.083, 3.861], [2.67, 6.032, 6.534], [3.22, 9.66, 7.299], [1.646, 2.292, 9.054], [10.071, 4.959, 7.387], [10.459, 8.401, 6.338], [4.307, 5.111, 9.171]], "O": [[8.237, 1.155, 5.59], [0.435, 2.228, 4.639], [7.252, 8.644, 2.569], [2.683, 9.89, 5.25], [6.348, 5.983, 2.375], [2.781, 6.282, 8.691], [5.616, 10.294, 10.287], [1.294, 9.049, 7.908], [3.845, 2.836, 5.682], [10.229, 9.1, 10.343], [6.548, 5.849, 4.984], [6.607, 0.866, 2.205], [7.56, 0.718, 8.138], [1.211, 0.834, 1.797], [3.793, 7.846, 6.33], [5.04, 0.22, 7.072], [9.157, 3.764, 5.925], [8.286, 5.305, 0.394], [8.743, 5.199, 3.432], [7.732, 2.763, 0.75], [10.311, 3.611, 1.151], [8.963, 9.232, 7.258], [6.13, 6.221, 9.217], [2.759, 1.475, 3.641], [8.445, 4.056, 8.597], [0.775, 4.676, 3.599], [8.742, 2.653, 3.15], [9.997, 1.64, 7.563], [1.41, 4.397, 6.317], [2.225, 2.942, 0.403], [2.095, 8.685, 0.262], [0.173, 1.136, 10.031], [6.015, 0.116, 4.635], [3.869, 10.411, 1.868], [6.374, 8.566, 7.746], [2.719, 0.609, 10.261], [8.134, 6.161, 7.342], [1.549, 8.732, 3.172], [4.454, 8.052, 3.58], [9.523, 10.449, 2.417], [3.937, 5.272, 0.602], [9.745, 6.261, 9.198], [3.991, 8.9, 8.998], [9.665, 7.309, 4.787], [0.508, 4.005, 8.971], [2.645, 1.178, 7.618], [0.854, 6.031, 0.515], [3.157, 3.529, 2.667], [0.703, 6.692, 7.32], [2.5, 6.354, 2.53], [3.441, 3.389, 8.63], [4.858, 2.241, 0.856], [7.756, 8.246, 10.364], [4.769, 5.291, 7.046], [7.152, 8.275, 5.348], [3.489, 5.178, 4.761], [6.042, 2.556, 8.906], [1.718, 7.195, 5.087], [8.266, 0.395, 0.195], [6.141, 3.455, 3.483], [0.066, 10.198, 5.334], [9.545, 7.558, 2.201], [4.767, 8.121, 0.868], [6.284, 2.845, 6.226]], "Sc": [[5.507, 9.71, 2.89], [9.308, 10.49, 8.846], [1.933, 4.633, 1.508], [6.393, 6.821, 6.749]], "Ta": [[3.136, 1.759, 1.674], [8.736, 9.024, 1.331], [6.389, 1.502, 0.07]]}}, "structure_relaxed_by_dft": {"cubic_cell_side_angstrom": 10.409, "positions_angstrom": {"Al": [[8.085, 6.226, 9.206], [2.981, 8.166, 4.559], [9.873, 1.136, 5.895], [10.022, 4.88, 0.059], [9.679, 3.725, 4.201], [3.646, 9.511, 0.166], [1.096, 10.132, 0.285]], "Hf": [[6.826, 9.941, 6.357], [2.214, 3.289, 4.477], [7.819, 2.747, 7.373], [9.381, 1.65, 1.36], [6.899, 1.745, 3.95], [4.386, 2.107, 7.284], [1.17, 10.387, 3.758], [5.279, 4.317, 5.057], [4.597, 6.617, 2.135], [5.809, 8.225, 9.5], [0.749, 6.647, 3.156], [7.672, 4.319, 1.97], [1.309, 7.303, 9.352], [7.806, 7.004, 3.782], [2.72, 5.919, 6.479], [3.068, 9.559, 7.204], [1.517, 2.263, 8.907], [10.075, 4.95, 7.355], [10.012, 8.144, 6.43], [4.582, 4.819, 9.023]], "O": [[8.107, 1.157, 5.647], [0.362, 2.111, 4.688], [7.124, 8.56, 2.47], [2.599, 9.779, 5.188], [6.485, 5.953, 2.381], [2.871, 6.051, 8.72], [5.502, 10.191, 10.131], [1.159, 8.943, 7.916], [3.867, 2.754, 5.526], [10.095, 9.06, 10.293], [6.635, 5.787, 5.016], [6.465, 0.943, 2.175], [7.333, 1.034, 8.422], [1.118, 0.78, 1.78], [3.68, 7.767, 6.294], [4.92, 0.214, 7.063], [9.067, 3.816, 5.909], [8.264, 5.347, 0.367], [8.751, 5.115, 3.43], [7.631, 2.7, 0.642], [9.906, 3.585, 1.277], [8.712, 9.424, 7.273], [6.216, 6.22, 8.929], [2.616, 1.423, 3.582], [8.246, 4.404, 8.33], [0.79, 4.567, 3.668], [8.641, 2.547, 3.195], [9.865, 1.698, 7.57], [1.447, 4.24, 6.362], [2.028, 2.907, 0.401], [2.065, 8.611, 0.323], [0.07, 1.163, 9.999], [5.904, 0.115, 4.592], [3.782, 10.331, 1.808], [6.229, 8.521, 7.625], [2.604, 0.595, 10.092], [8.529, 6.681, 7.25], [1.57, 8.569, 3.144], [4.473, 8.002, 3.615], [9.429, 10.243, 2.484], [4.294, 5.222, 0.554], [9.91, 6.292, 9.227], [3.846, 8.729, 8.911], [9.664, 7.196, 4.688], [0.388, 3.97, 9.011], [2.498, 1.162, 7.445], [0.889, 5.949, 0.78], [3.175, 3.469, 2.594], [0.84, 6.626, 7.233], [2.7, 6.232, 2.499], [3.276, 3.334, 8.527], [4.705, 2.189, 0.666], [7.736, 7.971, 10.114], [4.808, 5.188, 6.964], [7.22, 8.26, 5.297], [3.492, 5.066, 4.707], [5.814, 2.942, 8.771], [1.764, 6.926, 4.942], [8.094, 0.274, 0.311], [6.121, 3.495, 3.377], [10.374, 9.944, 5.362], [9.427, 7.429, 2.186], [4.75, 8.096, 0.874], [6.241, 2.782, 6.09]], "Sc": [[5.428, 9.68, 2.816], [9.12, 0.072, 8.875], [2.418, 4.714, 1.212], [6.535, 6.768, 6.732]], "Ta": [[3.013, 1.734, 1.626], [8.65, 8.886, 1.293], [6.303, 1.508, 10.342]]}}, "run_times": ["melt and quench on the learned potential PET-MAD-S 1.6 (with VASP's single points, to correct its pressure), 6 runs (98 to 103 atoms): 3,973 to 4,304 s each on 4 vCPUs (Intel Xeon).", "r²SCAN+rVV10 relaxation in VASP, 6 runs (98 to 103 atoms): 418 to 1,370 s each on 16 vCPUs (AMD EPYC).", "r²SCAN response to a field in VASP, 4 runs (98 to 103 atoms): 975 to 2,135 s each on 16 vCPUs (AMD EPYC, Intel Xeon).", "r²SCAN+rVV10 force constants in VASP, 4 runs (98 to 103 atoms): 607 to 1,016 s each on 16 vCPUs (AMD EPYC, Intel Xeon).", "r²SCAN+rVV10 elastic constants in VASP, 6 runs (98 to 103 atoms): 890 to 2,615 s each on 16 vCPUs (AMD EPYC, Intel Xeon).", "HSE06 levels in VASP, 4 runs (98 to 103 atoms): 173 to 333 s each on 16 vCPUs (Intel Xeon).", "r²SCAN optical spectrum in VASP, 4 runs (98 to 103 atoms): 607 to 878 s each on 16 vCPUs (AMD EPYC, Intel Xeon)."]}